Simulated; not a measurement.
{"formula": "CaCuO2", "space_group": "P4/mmm", "property": "vacancy", "of": {"defect": "O vacancy", "charge": 0}, "method": {"name": "r²SCAN supercell, relaxed in a fixed cell", "program": "dft", "known_error": "In 25 pure metals the vacancy's energy was 0.3 eV from the measured one on average and up to 1.1 eV off, and O's in twelve oxides 0.8 eV and up to 1.9; no alloy or metallic compound was checked, and of magnetic compounds only two oxides, whose O vacancies were 0.3 and 0.9 eV too high."}, "notes": ["It is in an antiferromagnetic supercell of 96 atoms that repeats every 10.2 Å.", "In the compound the chemical potential of O is at most its element's, and wherever it is lower, the vacancy costs less by as much.", "Only the neutral defect was calculated, though in a crystal with a gap a charged one may cost less.", "The remaining notes are on the crystal's structure and ground state.", "A non-collinear magnetic order, of which none was calculated, may be lower.", "r²SCAN can choose the wrong magnetic order, or give one to a crystal that really has none."], "caution": "The crystal's structure or ground state is in some doubt; see the notes after the results.", "values": {"formation_energy_with_its_atom_put_in_its_element_eV": 2.64, "the_same_with_no_atom_moved_eV": 3.3, "element_as": "O₂ molecules", "change_of_net_moment_muB": 0.0}, "structure": {"cell": {"a": 3.837, "c": 3.162}, "sites": [["Ca", "1a", 0, 0, 0], ["Cu", "1d", 0.5, 0.5, 0.5], ["O", "2e", 0, 0.5, 0.5]], "relaxed_in": "r²SCAN", "starting_structure": "a calculated one from the Materials Project"}, "ground_state": {"method": "r²SCAN", "program": "dft", "energy_above_hull_meV_per_atom": 8, "magnetic_order": "antiferromagnetic"}, "notes_on_the_results": {"notes": ["Relaxing moves the nearest atoms: 2 Cu by 0.06 Å inwards on average.", "The crystal's gap in r²SCAN is 0.20 eV, and the vacancy leaves 2.0 electrons in it, about 0.1 eV above the valence band (from −0.1 to 1.1 eV in this cell). In so small a cell, the vacancy's energy can lie 0.5 eV from a lone one's.", "A learned potential (PET-OMat) gave DFT its first guess, and found no other low minimum by pushing the atoms around this vacancy.", "The remaining notes are on the crystal's structure and ground state.", "Learned potentials relaxed some other structures of this formula and put them higher, and DFT didn't calculate them, so one may still be lower.", "Without a U, the gap in r²SCAN of a compound with moments on an open d shell can be several times too narrow."]}, "run_times": {"this_property": ["The learned potential PET-OMat, relaxations of a supercell with a vacancy (95 atoms, 1 defect position): 33 s on 16 vCPUs (Intel Xeon).", "r²SCAN relaxation in a fixed cell, 2 runs (12 k-points, spin-polarised, 5 steps): 93 s (95 atoms) and 1.8 min (96 atoms) on 16 vCPUs (AMD EPYC).", "r²SCAN single point, 5 runs (spin-polarised): from 13 s (8 atoms, 432 k-points) to 3.9 min (95 atoms, 36 k-points) on 16 vCPUs (AMD EPYC), summing to 8.6 min.", "r²SCAN single point (8 atoms, 144 k-points, spin-polarised): 22 s on 4 vCPUs (AMD EPYC).", "Together these used 3.4 vCPU-hours.", "Its runs, timed or not, include those on the perfect crystal, but not any shared ones behind its element's energy."]}}